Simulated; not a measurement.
{"fragment": "CH3NH", "formula": "CH4N", "face": "TiN(100)", "about": "Part of a network of reactions for the thermal atomic layer deposition of TiN on itself. The slab was cut from the crystal at rev-vdW-DF2's lattice (a = 4.230 Å), and is 6.4 Å thick, with its lowest 50% of atoms held and N and Ti outermost. In rev-vdW-DF2 it had the lowest surface energy of 6 endings with the film's own formula, of 6 low-index faces that aren't polar, each in its smallest cell. In rev-vdW-DF2's tests of this slab with Cl, CO and an adatom, a finer k-mesh than the energies' moved an energy of adsorption by up to 0.03 eV (1.4%), a wider cell (where the site was the same) by 0.010 eV (0.5%), and more held layers by 0.12 eV (6.2%), where the percentages are of those energies' mean size. Its low work function can bring the program's warning of density in the vacuum, but 7.5 Å more vacuum moved the energies of NH₃, NH₂ and Br by under 0.001 eV (0.1% of their binding). Vibrations are taken on a rigid slab, so by the reduced mass the stretch of a bond to one of its N, other than H's, can be a quarter or more too low.", "method": "Plane-wave PAW DFT. rev-vdW-DF2 made the structures and vibrations, from starts that learned potentials proposed, and r²SCAN+rVV10, optB88-vdW and RPBE are single points on those structures. optB88-vdW is close kin to rev-vdW-DF2, so their agreement shows little, and RPBE has no dispersion, so it binds large fragments too weakly. A star marks what is adsorbed. Each fragment is alone in its cell on a clean face, where a film that grows is crowded and rough. Energies are electronic, with no zero-point energy unless they say so. The slab is Ti48N48, with its lowest 48 atoms held, in a cell of 1.07 nm² by 22.5 Å, with a dipole correction. Its k-mesh is 2×2 shifted for structures and 3×3 for energies, which are extrapolated from a Gaussian smearing of 0.2 eV. Each energy had a search for lower electronic states. rev-vdW-DF2's also tested for a magnet, and the other methods have spin only where it found one. Free molecules and solids were relaxed in rev-vdW-DF2 too, in cells and meshes of their own, and each method has one cutoff for them and the slab. Atoms count as bonded within 1.22 times the sum of their covalent radii plus 0.1 Å, and hollows of different stacking aren't told apart. Wavenumbers are with the slab held still, so by the reduced mass the stretch of a bond to one of its atoms is too low, by up to about half where that atom is much the lighter.", "search": "The learned potential PET-MAD relaxed 40 starts, which were made by docking it at random sites. It then tried 16 changes to the lowest. Another learned potential relaxed 96 more starts. DFT relaxed 5 of the proposed structures.", "known_errors": ["Against 9 binding energies of H, O and small molecules on Ru, Rh and Ir, derived from measurements, the mean absolute error was 0.33 eV (29% of the mean size) in rev-vdW-DF2, 0.49 (43%) in r²SCAN+rVV10, 0.33 (29%) in optB88-vdW and 0.29 (25%) in RPBE. In rev-vdW-DF2, all of them were too strong. RPBE's error is mostly that of NH₃ and two alkanes, which it binds too weakly or not at all. In rev-vdW-DF2, 7 differences between them of over 0.2 eV (0.61 on average) were 25% off, and 100% had the right sign. So rev-vdW-DF2 missed our pass mark (0.2 eV and 25%, with differences under 50% off and 85% right in sign). Trends between faces are barely tested. No measured case had a halogen, a precursor or a large ligand, or was on Mo or a compound.", "A random 75 early fragments were searched again, about three times as hard and from another seed. In rev-vdW-DF2 that found a state over 0.1 eV lower (3% of a mean formation energy) in 6 of them, by at most 0.8 eV. The larger ones among them had had about 50 to 65 starts on PET-MAD, where later ones have 112."], "first_starts_that_became_something_else_on_PET-MAD": {"CH2NH* + H*": 2}, "formation_energy_eV": {"reaction": "CH4(g) + NH3(g) → CH3NH* + 1.5 H2(g)", "rev-vdW-DF2": 0.54, "r²SCAN+rVV10": 0.5, "optB88-vdW": 0.4, "RPBE": 1.17, "range": "0.77 eV, 118% of their mean size (0.14 eV without RPBE)", "signs": "agree"}, "in_rev-vdW-DF2": {"bonded": "N to 1 Ti", "bonds_to_the_slab_Å": {"N5–Ti(s)": [1.95]}, "own_bonds_Å": {"C1–H2": 1.11, "C1–H3": 1.1, "C1–H4": 1.11, "C1–N5": 1.45, "N5–H6": 1.02}, "bader_charge_e": -0.51, "bader_charges_e": {"C1": 0.36, "H2": -0.03, "H3": -0.01, "H4": -0.02, "N5": -1.13, "H6": 0.32}, "work_function_eV": {"clean": 3.17, "with_it": 3.19}, "d_band_centre_of_the_bonded_atoms_when_clean_eV": 0.79, "largest_move_of_a_slab_atom_Å": 0.32, "wavenumbers_cm-1": "62 81 106 162 240 353 453 1009 1069 1072 1293 1384 1430 1437 2821 2883 2931 3408", "poses_and_their_eV_above_it_on_the_structures_mesh": [["N to 1 Ti", 0.0], ["N to 1 Ti", 0.02], ["N to 2 Ti", 0.2]], "structure_Å": "C1 0.00 0.00 2.93; H2 0.98 0.26 2.49; H3 0.20 -0.34 3.96; H4 -0.58 0.94 3.00; N5 -0.65 -1.01 2.12; H6 -1.33 -1.54 2.66; Ti(s) -0.68 -1.13 0.17"}, "run_times": ["a search for a fragment's poses with the learned potential PET-MAD (102 atoms): 128 s on 16 vCPUs (AMD EPYC).", "relaxations with a learned potential, and not DFT (102 atoms): 14 s on one shared H100.", "rev-vdW-DF2 relaxation of a slab, 6 runs (96 to 102 atoms): 63 to 304 s each on 16 vCPUs (AMD EPYC, Intel Xeon).", "rev-vdW-DF2 single point on a slab, with a search for lower electronic states, 3 runs (96 to 102 atoms): 50 to 565 s each on 16 vCPUs (AMD EPYC, Intel Xeon).", "r²SCAN+rVV10 single point on a slab, with a search for lower electronic states, 2 runs (96 to 102 atoms): 131 to 144 s each on 16 vCPUs (AMD EPYC).", "optB88-vdW single point on a slab, with a search for lower electronic states, 2 runs (96 to 102 atoms): 105 to 155 s each on 16 vCPUs (Intel Xeon).", "RPBE single point on a slab, with a search for lower electronic states, 2 runs (96 to 102 atoms): 42 to 47 s each on 16 vCPUs (AMD EPYC, Intel Xeon).", "rev-vdW-DF2 force constants of an adsorbate by finite differences in the DFT code (102 atoms): 1,117 s on 16 vCPUs (Intel Xeon)."]}